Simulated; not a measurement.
{"formula": "Hf2Ir", "space_group": "I4/mcm", "property": "orbital make-up of the electronic states", "method": {"name": "r²SCAN, with Löwdin's projections of the states", "program": "our DFT code", "known_error": "In our tests on 61 crystals, our DFT code and VASP agreed within 0.05 eV on a centre and 1 point on a share nine times in ten, but another choice of orbitals often changes a share by 10 to 60% of itself, and typically moves a centre by 0.1 eV, or by 0.3 for an early metal's d and 0.7 for a metal's p."}, "notes": ["Our DFT code projects the states on free atoms' orbitals, made orthogonal by Löwdin's method, and our own script averages over energy, so counts and shares are approximate.", "A shell's centre is the mean energy of the middle 80% of its filled states, over all its element's atoms, and its marks are the means around their 10% and 90% points. Its count includes its share of the bonds, so a formally empty shell has one too.", "Energies are from the Fermi level, and states are counted down to −12 eV, or −17 for Hf 5d. A shell may have gaps between its marks, so its centre is a mean and needn't be a level. Weight in a distant band can pull a mark far out, and the centre too.", "Densities of states are of both spins, and are converged to about 5%, except beside narrow peaks and in dips. Those at the Fermi level are averaged over about 0.1 eV, so beside a steep edge they take in its tail.", "The rest of the states lies in shells that aren't named, such as most elements' outer s, or in no orbital, as between the atoms. Most metals' empty p shells aren't projected on, so their neighbours' counts and shares take in part of that weight.", "These states are calculated without spin–orbit coupling, which would split Hf 5d and Ir 5d."], "caution": "The crystal's structure or ground state is in some doubt; see the notes after the results.", "values": {"filled_shells": {"Hf 5d": {"electrons_per_atom": 3.0, "centre_eV": -2.31, "lower_mark_eV": -5.0, "upper_mark_eV": -0.3}, "Ir 5d": {"electrons_per_atom": 7.9, "centre_eV": -3.65, "lower_mark_eV": -5.1, "upper_mark_eV": -2.0}}, "states_at_the_fermi_level_per_eV_per_atom": 0.86, "mean_states_per_eV_per_atom_in_ranges_from_the_fermi_level": {"−1.5 to 0 eV": 0.75, "−0.3 to 0 eV": 0.73, "0 to 0.3 eV": 0.86, "0 to 1.5 eV": 0.8}, "shares_at_the_fermi_level_percent": {"Hf 5d": 72, "Ir 5d": 14, "the rest": 13}, "states_at_the_fermi_level_per_eV_per_atom_of_its_element": {"Hf 5d": 0.94, "Ir 5d": 0.37}}, "structure": {"cell": {"a": 6.439, "c": 5.74}, "sites": [["Hf", "8h", 0.1753, 0.6753, 0], ["Ir", "4a", 0, 0, 0.25]], "relaxed_in": "r²SCAN", "starting_structure": "a guess, made by putting other elements into a known structure and scaling its cell"}, "ground_state": {"method": "r²SCAN", "program": "our DFT code", "energy_above_hull_meV_per_atom": 57, "magnetic_order": "none"}, "notes_on_the_results": {"notes": ["Within 1.5 eV of the Fermi level the density of states, per eV and atom and averaged over about 0.1 eV, is highest (1.30) at +0.65 eV. It stays above half of that from −0.23 to +1.03 eV. Within 1.5 eV of the Fermi level it is lowest (0.35) at +1.35 eV.", "The remaining notes are on the crystal's structure and ground state.", "The crystal lies 57 meV per atom above another structure of this formula, one from OQMD in space group Pnma."]}, "run_times": {"this_property": ["Our DFT code, r²SCAN single point with density of states (6 atoms, 8×8×8 k-mesh, 15×15×15 k-mesh for the density of states): 51 s on 4 vCPUs (Intel Xeon)."]}}